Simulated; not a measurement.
{"formula": "Sc6Ni2Ru", "space_group": "Immm", "property": "orbital make-up of the electronic states", "method": {"name": "r²SCAN, with Löwdin's projections of the states", "program": "our DFT code", "known_error": "In our tests on 61 crystals, our DFT code and VASP agreed within 0.05 eV on a centre and 1 point on a share nine times in ten, but another choice of orbitals often changes a share by 10 to 60% of itself, and typically moves a centre by 0.1 eV, or by 0.3 for an early metal's d and 0.7 for a metal's p."}, "notes": ["Our DFT code projects the states on free atoms' orbitals, made orthogonal by Löwdin's method, and our own script averages over energy, so counts and shares are approximate.", "A shell's centre is the mean energy of the middle 80% of its filled states, over all its element's atoms, and its marks are the means around their 10% and 90% points. Its count includes its share of the bonds, so a formally empty shell has one too.", "Energies are from the Fermi level, and states are counted down to −12 eV, or −17 for Sc 3d. A shell may have gaps between its marks, so its centre is a mean and needn't be a level. Weight in a distant band can pull a mark far out, and the centre too.", "Densities of states are of both spins, and are converged to about 5%, except beside narrow peaks and in dips. Those at the Fermi level are averaged over about 0.1 eV, so beside a steep edge they take in its tail.", "The rest of the states lies in shells that aren't named, such as most elements' outer s, or in no orbital, as between the atoms. Most metals' empty p shells aren't projected on, so their neighbours' counts and shares take in part of that weight.", "The d shell of Sc is wide enough to take in part of the neighbours' states, so its weight in the filled states and at the Fermi level can be too high."], "caution": "The crystal's structure or ground state is in some doubt; see the notes after the results.", "values": {"filled_shells": {"Sc 3d": {"electrons_per_atom": 1.9, "centre_eV": -1.52, "lower_mark_eV": -3.1, "upper_mark_eV": -0.2}, "Ni 3d": {"electrons_per_atom": 8.9, "centre_eV": -2.28, "lower_mark_eV": -3.1, "upper_mark_eV": -1.3}, "Ru 4d": {"electrons_per_atom": 7.6, "centre_eV": -1.97, "lower_mark_eV": -2.9, "upper_mark_eV": -1.2}}, "states_at_the_fermi_level_per_eV_per_atom": 0.78, "mean_states_per_eV_per_atom_in_ranges_from_the_fermi_level": {"−1.5 to 0 eV": 0.88, "−0.3 to 0 eV": 0.74, "0 to 0.3 eV": 0.82, "0 to 1.5 eV": 1.02}, "shares_at_the_fermi_level_percent": {"Sc 3d": 69, "Ni 3d": 8, "Ru 4d": 3, "the rest": 20}, "states_at_the_fermi_level_per_eV_per_atom_of_its_element": {"Sc 3d": 0.81, "Ni 3d": 0.29, "Ru 4d": 0.2}}, "structure": {"cell": {"a": 8.582, "b": 8.81, "c": 8.984}, "sites": [["Sc", "8l", 0, 0.1752, 0.2006], ["Sc", "8m", 0.322, 0, 0.2573], ["Sc", "8n", 0.3113, 0.2638, 0], ["Ni", "4e", 0.1492, 0, 0], ["Ni", "4g", 0, 0.3756, 0], ["Ru", "2b", 0, 0.5, 0.5], ["Ru", "2c", 0.5, 0.5, 0]], "relaxed_in": "r²SCAN", "starting_structure": "a calculated one from the Alexandria database"}, "ground_state": {"method": "r²SCAN", "program": "our DFT code", "energy_above_hull_meV_per_atom": 20, "magnetic_order": "ferromagnetic", "kind_of_order_is_decided_in_this_method": false}, "notes_on_the_results": {"notes": ["Within 1.5 eV of the Fermi level the density of states, per eV and atom and averaged over about 0.1 eV, is highest (1.92) at the upper end of that range. Within 1.5 eV of the Fermi level it is lowest (0.54) at −0.85 eV.", "The remaining notes are on the crystal's structure and ground state.", "The magnetic order is undecided, since the lowest states are too close to rank with confidence. DFT often gives a metal weak moments that the real one lacks, so this one's may not be real."]}, "run_times": {"this_property": ["Our DFT code, r²SCAN single point with density of states (18 atoms, 6×6×6 k-mesh, 11×11×11 k-mesh for the density of states, spin-polarised): 2.8 min on 16 vCPUs (AMD EPYC)."]}}